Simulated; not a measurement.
{"formula": "ZnS", "space_group": "P6_3mc", "property": "lattice thermal conductivity", "of": {"temperature_K": 300}, "method": {"name": "the phonons' Boltzmann equation with three-phonon, four-phonon and isotope scattering, and wave-like tunnelling between branches, on forces from r²SCAN", "program": "The DFT code, phono3py 4.13 and FourPhonon 1.3, with our own scripts for the force constants", "known_error": "In our test of r²SCAN near 300 K on 44 crystals that are bonded in three dimensions, it lay typically 13% above single crystals' measured values and 50% above polycrystals', and one in ten was off by a factor of 2."}, "notes": ["The conductivity is a mean over directions, for the perfect lattice as it is at 0 K, whether or not that survives to this temperature.", "The force constants were fitted to the forces in 108 randomly displaced supercells, with Born charges found by perturbation theory with r²SCAN.", "The strongest bonds set the cubic forces' share, which says little of a loosely held atom.", "The carriers' medians are weighted by the heat that each mode carries, and that of the free path needn't be the product of the other two. These medians follow whichever modes still carry the heat, so more scattering can raise them.", "Branches are counted from the lowest at each wavevector.", "The phonons' mesh has 1,445 wavevectors, and a listed mode's share of the heat is that of all its equivalent wavevectors together. The modes nearest Γ also stand for the longer waves that the mesh misses, so their shares, and those of the lowest frequencies, depend on the mesh. The four-phonon rates are sampled at random, so the lifetime and share of a mode that is scattered mostly that way can be far off.", "Tunnelling between branches is in the conductivity, and is left out of the shares of the heat and of the medians. Tunnelling isn't calculated again for any figure in grains, with one isotope or without four-phonon scattering.", "The grains' walls are taken to scatter every phonon.", "Wavevectors q are in the reciprocal axes of the conventional cell.", "The remaining notes are on the crystal's structure and ground state.", "The gap in r²SCAN is typically 20 to 30% too narrow, by our tests."], "structure": {"cell": {"a": 3.809, "c": 12.466}, "sites": [["Zn", "2a", 0, 0, 0], ["Zn", "2b", "1/3", "2/3", 0.2499], ["S", "2a", 0, 0, 0.1871], ["S", "2b", "1/3", "2/3", 0.4375]], "relaxed_in": "r²SCAN", "starting_structure": "a measured one from the Crystallography Open Database"}, "values": {"conductivity_W_per_m_K": 31, "conductivity_by_axis_W_per_m_K": {"a": 32, "b": 32, "c": 30}, "isotopically_pure_conductivity_W_per_m_K": 34, "conductivity_in_100_nm_grains_W_per_m_K": 9.4, "lattice_thermal_diffusivity_mm2_per_s": 16, "isochoric_heat_capacity_MJ_per_m3_K": 1.91, "heat_carriers": {"median_free_path_nm": 330, "median_speed_km_per_s": 2.7, "median_lifetime_ps": 110, "percent_of_heat_capacity_that_carries_half_the_heat": 0.87}, "frequency_below_which_heat_is_carried_cm-1": {"50%": 51, "90%": 101}, "percent_of_heat_by_frequency_cm-1": {"0 to 20": 7, "20 to 40": 25, "40 to 60": 29, "60 to 80": 22, "80 to 100": 7, "100 to 120": 2, "120 to 140": 4, "over 140": 4}, "percent_of_heat_by_branch": {"1": 23, "2": 24, "3": 23, "4": 8, "5": 5, "6": 1, "7 to 24": 15}, "modes_that_carry_the_most_heat": [{"branch": 3, "at": "q = (1/17, 0, 1/5)", "equivalent_wavevectors": 12, "frequency_cm-1": 42, "speed_km_per_s": 5.2, "lifetime_ps": 230, "percent_of_heat": 6.8}, {"branch": 3, "at": "q = (1/17, 0, 0)", "equivalent_wavevectors": 6, "frequency_cm-1": 33, "speed_km_per_s": 5.5, "lifetime_ps": 320, "percent_of_heat": 6.2}, {"branch": 1, "at": "q = (1/17, 0, 1/5)", "equivalent_wavevectors": 12, "frequency_cm-1": 22, "speed_km_per_s": 2.7, "lifetime_ps": 380, "percent_of_heat": 3.1}, {"branch": 2, "at": "q = (1/17, 0, 1/5)", "equivalent_wavevectors": 12, "frequency_cm-1": 26, "speed_km_per_s": 3.4, "lifetime_ps": 230, "percent_of_heat": 3.0}, {"branch": 2, "at": "q = (1/17, 0, 0)", "equivalent_wavevectors": 6, "frequency_cm-1": 17, "speed_km_per_s": 2.8, "lifetime_ps": 580, "percent_of_heat": 2.9}, {"branch": 1, "at": "q = (1/17, 0, 0)", "equivalent_wavevectors": 6, "frequency_cm-1": 16, "speed_km_per_s": 2.7, "lifetime_ps": 500, "percent_of_heat": 2.4}, {"branch": 1, "at": "q = (1/17, 1/17, 1/5)", "equivalent_wavevectors": 12, "frequency_cm-1": 33, "speed_km_per_s": 2.9, "lifetime_ps": 270, "percent_of_heat": 2.0}, {"branch": 5, "at": "q = (1/17, 0, 2/5)", "equivalent_wavevectors": 12, "frequency_cm-1": 66, "speed_km_per_s": 5.3, "lifetime_ps": 81, "percent_of_heat": 2.0}], "heat_capacity_weighted_anharmonic_linewidth_percent_of_frequency": 1.8, "cubic_forces_at_classical_thermal_displacements_percent_of_harmonic": 21, "four_phonon_percent_of_heat_carrying_phonons_scattering": 17, "tunnelling_percent_of_conductivity": 1}, "measured": ["Measured on ZnS (cubic, F-43m): thermal conductivity 0.27 W/(cm K) (300 K).", "Measured on ZnS (wurtzite, P63mc): thermal conductivity 27 W/(m K) (in the basal plane).", "Measured on ZnS (F-43m): thermal conductivity 27 W/(m K) (m-ZnS grade).", "Measured on ZnS (phase not stated): thermal conductivity 0.26 W/(cm K) (300 K).", "Measured on ZnS (sphalerite, F-43m): thermal conductivity 26.6 W/(m K) (single crystal, 273 K)."], "ground_state": {"method": "r²SCAN", "program": "dft", "energy_above_hull_meV_per_atom": 0, "magnetic_order": "none"}, "notes_on_the_results": {"notes": ["The conductivity would be 22% higher without four-phonon scattering, and 1% lower in the relaxation-time approximation.", "Our own correction for the longest sound waves, which phono3py's mesh samples poorly, gives 12% of the conductivity.", "A separate calculation of its harmonic spectrum, by frozen waves, found no imaginary mode at its own wavevectors."]}, "run_times": {"this_property": ["Drawing of randomly displaced supercells: 1 s on 4 vCPUs (Intel Xeon).", "r²SCAN single point, 88 runs: from 6 s (32 atoms, 18 k-points) to 17 s (32 atoms, 20 k-points) on 16 vCPUs, summing to 13 min.", "r²SCAN single point, 24 runs (24 atoms): from 11 s (18 k-points) to 17 s (20 k-points) on 4 vCPUs (AMD EPYC), summing to 5.7 min.", "r²SCAN DFPT permittivity and Born charges with their ground state (8 atoms, 147 k-points, 147-point k-mesh for the density and further k-points of its own for the field's response): 12 s on 16 vCPUs (AMD EPYC).", "phono3py and FourPhonon, phonon Boltzmann transport with three-phonon scattering and randomly sampled four-phonon processes, after a fit of force constants to given forces (8 atoms, 1,445 three-phonon q-points): 4.0 min on 16 vCPUs (Intel Xeon).", "Together these used 5.0 vCPU-hours."]}}